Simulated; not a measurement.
{"formula": "W2MoTe2Se4", "space_group": "P3m1", "property": "refractive index and optical absorption", "method": {"name": "r²SCAN with spin–orbit coupling, by independent particles, with the shift that would give HSE06's gap without the coupling, and without excitons, local fields or phonons", "program": "dft", "known_error": "In our tests it missed 15 measured gaps of compounds of Tl, Pb or Bi by 0.4 eV on average, mostly too low, and eight refractive indices were 4% too high."}, "notes": ["Each transition is smeared by 0.1 eV, which limits how well an onset is placed.", "Local fields would lower the index and the absorption most for light polarised perpendicular to its layers. In our tests on four layered semiconductors, that index less the one within the layers was 0.2 to 0.6 too high, so a large birefringence may be half the real one, and a small one many times too small or of the wrong sign.", "The remaining notes are on the crystal's structure and ground state.", "The ground state's two gaps alone don't show whether spin–orbit coupling has inverted the bands.", "Without spin–orbit coupling, a narrow gap in r²SCAN+rVV10 of a compound of Sb, Te, Hg or Tl can be too wide as well as too narrow.", "With spin–orbit coupling a gap in r²SCAN+rVV10 is usually too narrow, unless the bands are inverted, so it needn't be nearer the real one than the gap without."], "caution": "Some of these results are doubtful; see the notes after them.", "structure": {"cell": {"a": 3.376, "c": 20.868}, "sites": [["W", "1a", 0, 0, 0], ["W", "1b", "1/3", "2/3", 0.33], ["Mo", "1a", 0, 0, 0.6589], ["Te", "1a", 0, 0, 0.2406], ["Te", "1a", 0, 0, 0.4194], ["Se", "1b", "1/3", "2/3", 0.0786], ["Se", "1b", "1/3", "2/3", 0.5805], ["Se", "1b", "1/3", "2/3", 0.7371], ["Se", "1b", "1/3", "2/3", 0.9215]], "relaxed_in": "r²SCAN+rVV10", "starting_structure": "a calculated one from the Alexandria database"}, "values": {"refractive_index_at_long_wavelengths": 3.64, "electronic_permittivity": 13.3, "refractive_index_at_589_nm": 4.19, "refractive_index_at_589_nm_by_polarisation": {"across c": 4.52, "along c": 3.46}, "birefringence_at_long_wavelengths": 0.797, "birefringence_at_589_nm": 1.059, "abbe_number": null, "onset_of_direct_absorption_at_1_per_μm_eV": 1.29, "onset_above_band_gap_eV": 0.7, "onset_of_direct_absorption_at_10_per_μm_eV": 1.75, "direct_absorption_at_589_nm_per_μm": 17, "efficiency_of_an_ideal_solar_cell_0.5_μm_thick_by_direct_absorption_percent": 10.9}, "ground_state": {"method": "r²SCAN+rVV10", "program": "dft", "energy_above_hull_meV_per_atom": 66, "magnetic_order": "none"}, "notes_on_the_results": {"notes": ["Every transition is moved up by 0.28 eV, which without the coupling would make the least direct gap 0.81 eV, as in HSE06. The coupling narrows r²SCAN's least direct gap by 0.22 eV, to 0.31 eV, which the shift makes 0.59 eV. It narrows r²SCAN's band gap by 0.22 eV, and the same change turns the 0.81 eV in HSE06 into 0.59 eV.", "Direct absorption that is under 1 per μm, but can still matter in a thick piece, begins at the least direct gap of 0.59 eV.", "Some polarisation reaches 1 per μm at 1.27 eV, and at 1.56 eV all of them do, a spread of 0.28 eV. By axis, it is first reached at 1.27 eV across c and 1.56 eV along c.", "Up to 8 eV, the mean ε₂, smoothed by 0.1 eV, has peaks of 15 at 2.9 eV and 14 at 4.9 eV.", "Light of 589 nm lies above the direct gap, so the index there is the real part of a complex one, which we haven't tested and which can change fast with the wavelength. The mean index rises by 0.1749 from 656 to 486 nm, for an Abbe number of 18.2, which doesn't count, since the crystal absorbs at or near those wavelengths.", "Sunlight (AM1.5G) offers 62.8 mA/cm² above the band gap of 0.59 eV, of which a film 500 nm thick on a mirror, with no reflection at its front, absorbs 38.2. With only the radiative loss of a perfect absorber with that gap, a film's efficiency would be 10.9%.", "Without the coupling, by the same functional and shift, absorption would reach 1 per μm at 1.49 eV, which is 0.68 eV above its band gap of 0.81 eV; the spread between polarisations would be 0.39 eV; at 589 nm the absorption would be 16 per μm and the index 4.27; a film's efficiency would be 15.1%.", "The onsets share the error of HSE06's gap. In our tests on 27 semiconductors to which it gave under 1 eV, HSE06 missed the measured gap by 0.2 eV on average.", "The remaining notes are on the crystal's structure and ground state.", "Another structure of this formula, one from the Materials Project in space group P-6m2, lies 26 meV per atom below the crystal."]}, "run_times": {"this_property": ["r²SCAN single point, 2 runs (9 atoms): 11 s (98 k-points) and 16 s (242 k-points) on 4 vCPUs (Intel Xeon).", "r²SCAN single point with band energies, 2 runs (9 atoms, 144 k-points): 30 s (bands at 20 k-points) and 49 s (bands at 102 k-points) on 4 vCPUs (Intel Xeon).", "HSE06 single point with band energies (9 atoms, 144 k-points, bands at 6 k-points): 1.8 min on 16 vCPUs (Intel Xeon).", "HSE06 single point (9 atoms, 144 k-points): 26 s on 16 vCPUs (AMD EPYC).", "r²SCAN+SOC single point with band energies (9 atoms, 144 k-points, with a search for the band edges over many further k-points): 62 s on 16 vCPUs (Intel Xeon).", "r²SCAN+SOC single point with independent-particle optics (9 atoms, 225 k-points, 6,075-point k-mesh for the optics, 246 bands): 9.2 min on 16 vCPUs (AMD EPYC).", "r²SCAN single point with independent-particle optics (9 atoms, 225 k-points, 6,075-point k-mesh for the optics, 123 bands): 3.3 min on 16 vCPUs (Intel Xeon).", "r²SCAN single point with independent-particle optics (9 atoms, 225 k-points, 123 bands, k·p interpolation between the k-points): 1.7 min on 4 vCPUs (Intel Xeon).", "Together these used 4.4 vCPU-hours."]}}